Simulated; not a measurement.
{"material": "amorphous Lu₂O₃ on GaN", "family": "amorphous insulators on GaN and silicon carbide", "design": {"channel": "GaN", "host": "Lu", "guest": null, "share": 0.3, "nitrogen": 0}, "what": "one cell of amorphous Lu₂O₃", "formula": "Lu40O60", "method": "Quenched from the melt with the learned potential PET-MAD, which also gave the vibrations, and relaxed with its cell in r²SCAN (our DFT code). The gap with vibrations is from one snapshot, so its difference from the gap at rest is noisy. A gap is at Γ. It passes over one filled level for every 20 anions, and up to as many empty ones that are spread over fewer than ten atoms. The optical permittivity is from r²SCAN in VASP.", "check_against_measurements": {"summary": "Barriers for holes were compared with 18 photoemission values from three groups, mostly of simple oxides on GaN. A change of insulator within one group's values was 0.63 eV off, against 1.03 eV for predicting no change, but among the metal oxides alone it was hardly better than predicting no change. Barriers for electrons failed the same check (1.6 eV off, no better than no change), and oxynitrides, the interface's own dipole and the other properties are unchecked.", "properties": {"barrier for holes": {"bar": "missed, with an error in a change of 0.63 eV, where 0.5 was allowed and predicting no change gives 1.03", "least_change_taken_as_resolved": "0.65 eV"}}, "failed": {"barrier for electrons": "an error in a change of 1.63 eV, against a bar of 0.50 and 1.60 for predicting no change"}}, "known_limit": "Against 12 measured cases on GaN and SiC, ten of this method's conduction edges were within about 0.8 eV, as often high as low. MgO's was about 3 eV too low, and that of an oxide of Al and Ti 1.5 eV too high. So a change in the barrier for electrons between insulators was no better than predicting none.", "caveats": ["By our own rule, a cell is partly crystallised if its cations' strongest Bragg peak is over half a perfect crystal's. Glassy ones have 0.15 to 0.4 of it, and some lie between.", "The hybrid's gaps of these glasses can miss those of real films by about 2 eV either way. Silica's is 9.9 eV against a measured 8.9 (Afanas'ev and Stesmans, 2000), and MgO's barriers on GaN are 2.3 eV for holes and 0.1 for electrons, against a measured 1.2 and 2.8 (Supardan and colleagues, 2019)."], "quench_ps": 13.8, "partly_crystallised": false, "density_g_cm3": 8.955, "optical_permittivity_zz": 3.575, "gap_ev": {"r2scan": 3.619, "hse06": 4.802, "dielectric_dependent_pbe0": 5.81, "dielectric_dependent_pbe0_with_vibrations": 5.707}, "cations": {"Lu": {"anions_around": 6.025, "median_bond_angstrom": 2.22}}, "largest_force_left_ev_angstrom": 0.02, "structure_from_learned_potential": {"lattice_angstrom": [[11.331, 0.0, 0.0], [0.0, 11.331, 0.0], [0.0, 0.0, 11.331]], "sites_fractional": [["O", 0.0775, 0.0626, 0.2409], ["Lu", 0.4046, 0.621, 0.4238], ["O", 0.4384, 0.8965, 0.8309], ["O", 0.5337, 0.1994, 0.9412], ["Lu", 0.8735, 0.1217, 0.6156], ["Lu", 0.7488, 0.4145, 0.1286], ["O", 0.8804, 0.9253, 0.6561], ["Lu", 0.7444, 0.6675, 0.3046], ["O", 0.0525, 0.5279, 0.961], ["O", 0.0827, 0.9439, 0.8219], ["Lu", 0.7196, 0.2033, 0.8959], ["O", 0.5089, 0.2428, 0.4159], ["Lu", 0.8921, 0.3987, 0.417], ["O", 0.6439, 0.3106, 0.7469], ["O", 0.6722, 0.7937, 0.9517], ["Lu", 0.2904, 0.6618, 0.6919], ["Lu", 0.9229, 0.1687, 0.1612], ["Lu", 0.0618, 0.1352, 0.4138], ["O", 0.2744, 0.9528, 0.6443], ["Lu", 0.0664, 0.9057, 0.6377], ["O", 0.3835, 0.4649, 0.3166], ["O", 0.4076, 0.756, 0.5721], ["Lu", 0.9744, 0.8954, 0.289], ["Lu", 0.7788, 0.874, 0.8078], ["O", 0.9634, 0.4313, 0.77], ["O", 0.7017, 0.5617, 0.7468], ["O", 0.9504, 0.5378, 0.5689], ["O", 0.0391, 0.5091, 0.3325], ["O", 0.7388, 0.2132, 0.0933], ["Lu", 0.2597, 0.1444, 0.5968], ["Lu", 0.7993, 0.4113, 0.6801], ["O", 0.9372, 0.2939, 0.5715], ["Lu", 0.525, 0.83, 0.281], ["O", 0.6472, 0.8416, 0.6753], ["O", 0.7173, 0.3528, 0.5137], ["O", 0.8939, 0.2003, 0.8011], ["O", 0.2554, 0.0986, 0.9155], ["O", 0.8858, 0.7211, 0.8449], ["O", 0.2324, 0.916, 0.0701], ["Lu", 0.2098, 0.4294, 0.3604], ["Lu", 0.2399, 0.5264, 0.9328], ["Lu", 0.0114, 0.5642, 0.1482], ["Lu", 0.554, 0.4617, 0.8399], ["O", 0.1979, 0.2551, 0.745], ["O", 0.271, 0.709, 0.8844], ["O", 0.9342, 0.3801, 0.1261], ["Lu", 0.591, 0.224, 0.5844], ["O", 0.1047, 0.8583, 0.4461], ["Lu", 0.2472, 0.7535, 0.1567], ["Lu", 0.2556, 0.9067, 0.8844], ["O", 0.5781, 0.5638, 0.9936], ["O", 0.8663, 0.9878, 0.1617], ["O", 0.7719, 0.4097, 0.9349], ["O", 0.4732, 0.9526, 0.4389], ["O", 0.9505, 0.2514, 0.3255], ["O", 0.3808, 0.4012, 0.906], ["O", 0.1106, 0.7228, 0.6477], ["Lu", 0.0121, 0.6119, 0.7673], ["Lu", 0.7043, 0.952, 0.0869], ["O", 0.6405, 0.7547, 0.449], ["O", 0.9044, 0.0229, 0.4397], ["O", 0.4672, 0.6177, 0.7714], ["Lu", 0.4543, 0.5406, 0.1471], ["O", 0.337, 0.7719, 0.3206], ["O", 0.228, 0.5705, 0.4836], ["Lu", 0.7603, 0.8953, 0.5077], ["O", 0.1806, 0.2946, 0.4849], ["Lu", 0.2896, 0.8857, 0.4634], ["Lu", 0.7607, 0.6256, 0.9455], ["O", 0.048, 0.1926, 0.011], ["Lu", 0.9591, 0.3593, 0.9413], ["O", 0.0705, 0.0967, 0.6169], ["O", 0.1883, 0.5156, 0.7463], ["O", 0.5212, 0.5187, 0.5273], ["Lu", 0.592, 0.6642, 0.624], ["O", 0.4359, 0.7398, 0.1051], ["O", 0.8813, 0.7626, 0.4041], ["Lu", 0.4919, 0.7419, 0.9263], ["O", 0.5497, 0.6207, 0.2866], ["Lu", 0.5792, 0.4169, 0.3769], ["O", 0.8258, 0.6015, 0.1213], ["O", 0.7438, 0.0215, 0.9109], ["O", 0.7538, 0.4735, 0.3134], ["O", 0.5506, 0.0208, 0.197], ["O", 0.6882, 0.0695, 0.5868], ["Lu", 0.048, 0.6648, 0.4593], ["Lu", 0.096, 0.3811, 0.641], ["Lu", 0.4826, 0.9425, 0.6559], ["Lu", 0.2036, 0.0963, 0.1023], ["O", 0.5648, 0.3803, 0.1781], ["Lu", 0.0755, 0.1274, 0.8314], ["O", 0.0638, 0.7382, 0.2143], ["O", 0.2593, 0.0719, 0.4206], ["O", 0.6938, 0.8148, 0.2103], ["O", 0.435, 0.1457, 0.675], ["Lu", 0.5368, 0.2036, 0.1209], ["Lu", 0.4251, 0.1036, 0.3358], ["O", 0.3531, 0.1792, 0.1751], ["Lu", 0.3739, 0.2214, 0.8461], ["O", 0.2488, 0.5606, 0.1226]]}, "structure_after_r2scan": {"lattice_angstrom": [[11.284, 0.028, -0.028], [0.028, 11.415, -0.251], [-0.028, -0.251, 11.462]], "sites_fractional": [["O", 0.0789, 0.0677, 0.2431], ["Lu", 0.4148, 0.6342, 0.4189], ["O", 0.4354, 0.8954, 0.8339], ["O", 0.5321, 0.1981, 0.9425], ["Lu", 0.8727, 0.1185, 0.6146], ["Lu", 0.746, 0.4149, 0.13], ["O", 0.8796, 0.9223, 0.6557], ["Lu", 0.7415, 0.6698, 0.3069], ["O", 0.058, 0.5169, 0.974], ["O", 0.0817, 0.9452, 0.8158], ["Lu", 0.7185, 0.1997, 0.8997], ["O", 0.504, 0.2427, 0.4193], ["Lu", 0.889, 0.4042, 0.4252], ["O", 0.6388, 0.3028, 0.7494], ["O", 0.6749, 0.7926, 0.9543], ["Lu", 0.2895, 0.6563, 0.6797], ["Lu", 0.9231, 0.1731, 0.1624], ["Lu", 0.0599, 0.143, 0.4151], ["O", 0.2747, 0.9566, 0.6397], ["Lu", 0.0681, 0.9092, 0.6299], ["O", 0.385, 0.4725, 0.315], ["O", 0.4113, 0.7635, 0.5746], ["Lu", 0.975, 0.8971, 0.2894], ["Lu", 0.7836, 0.8712, 0.8105], ["O", 0.9593, 0.435, 0.7741], ["O", 0.7029, 0.5551, 0.7525], ["O", 0.9551, 0.5409, 0.566], ["O", 0.0472, 0.5087, 0.3342], ["O", 0.7364, 0.2128, 0.0947], ["Lu", 0.2608, 0.1426, 0.599], ["Lu", 0.7938, 0.3975, 0.6912], ["O", 0.9321, 0.2914, 0.5712], ["Lu", 0.5144, 0.838, 0.2516], ["O", 0.6453, 0.8414, 0.6838], ["O", 0.7114, 0.3524, 0.5189], ["O", 0.8921, 0.2029, 0.7997], ["O", 0.2547, 0.0978, 0.9177], ["O", 0.886, 0.7172, 0.8457], ["O", 0.228, 0.9169, 0.0676], ["Lu", 0.2172, 0.4333, 0.3768], ["Lu", 0.2382, 0.53, 0.9237], ["Lu", 0.0095, 0.5594, 0.1531], ["Lu", 0.5493, 0.4598, 0.8396], ["O", 0.1981, 0.2536, 0.7528], ["O", 0.2688, 0.7105, 0.8787], ["O", 0.9309, 0.3772, 0.1271], ["Lu", 0.5885, 0.2172, 0.5836], ["O", 0.1093, 0.8566, 0.4426], ["Lu", 0.243, 0.7541, 0.1486], ["Lu", 0.2507, 0.903, 0.8846], ["O", 0.5771, 0.5647, 0.9923], ["O", 0.8709, 0.9914, 0.1629], ["O", 0.77, 0.4039, 0.9367], ["O", 0.4757, 0.9468, 0.4163], ["O", 0.9497, 0.2572, 0.3282], ["O", 0.3786, 0.4007, 0.8994], ["O", 0.1098, 0.7276, 0.6434], ["Lu", 0.0033, 0.6141, 0.744], ["Lu", 0.7099, 0.9511, 0.0899], ["O", 0.6653, 0.7274, 0.473], ["O", 0.9109, 0.0217, 0.4427], ["O", 0.4642, 0.6129, 0.7693], ["Lu", 0.455, 0.5425, 0.1452], ["O", 0.3321, 0.771, 0.3118], ["O", 0.2384, 0.5823, 0.4888], ["Lu", 0.7594, 0.8873, 0.5098], ["O", 0.1829, 0.2974, 0.4935], ["Lu", 0.2943, 0.8881, 0.4579], ["Lu", 0.7637, 0.6235, 0.9466], ["O", 0.0449, 0.19, 0.0123], ["Lu", 0.9593, 0.3586, 0.9431], ["O", 0.0709, 0.1006, 0.6196], ["O", 0.1807, 0.5181, 0.7385], ["O", 0.5171, 0.5234, 0.5237], ["Lu", 0.5987, 0.658, 0.6308], ["O", 0.4351, 0.7511, 0.0959], ["O", 0.8876, 0.7647, 0.3996], ["Lu", 0.4916, 0.742, 0.922], ["O", 0.5481, 0.6393, 0.2794], ["Lu", 0.5768, 0.4121, 0.3819], ["O", 0.8234, 0.5989, 0.1237], ["O", 0.7492, 0.0202, 0.9164], ["O", 0.7509, 0.4742, 0.3182], ["O", 0.5492, 0.0239, 0.1852], ["O", 0.6887, 0.066, 0.5818], ["Lu", 0.0512, 0.6685, 0.4556], ["Lu", 0.0927, 0.3694, 0.6511], ["Lu", 0.4785, 0.9369, 0.6657], ["Lu", 0.2007, 0.0967, 0.1026], ["O", 0.562, 0.3814, 0.1797], ["Lu", 0.0758, 0.1259, 0.8329], ["O", 0.0628, 0.7366, 0.2101], ["O", 0.2605, 0.073, 0.4222], ["O", 0.6978, 0.8276, 0.2272], ["O", 0.436, 0.1421, 0.6776], ["Lu", 0.534, 0.203, 0.1197], ["Lu", 0.4229, 0.1032, 0.3334], ["O", 0.3507, 0.1794, 0.1787], ["Lu", 0.3728, 0.2177, 0.8485], ["O", 0.2652, 0.5679, 0.1084]]}, "run_times": ["r²SCAN and HSE06 on the channel's crystal in our DFT code (4 atoms): 11 s on 16 vCPUs (Intel Xeon).", "melt, quench and vibrations of the glass with PET-MAD, 6 runs (100 atoms): 776 to 1,995 s each on 4 vCPUs (AMD EPYC, Intel Xeon).", "r²SCAN relaxation of the glass in our DFT code, 6 runs (100 atoms): 135 to 831 s each on 16 vCPUs (AMD EPYC).", "levels of the glass in our DFT code, once with HSE06 and twice with dielectric-dependent PBE0, 6 runs (100 atoms): 531 to 915 s each on 16 vCPUs (AMD EPYC, Intel Xeon).", "melt and quench of the insulator on the channel with PET-MAD, 10 runs (282 atoms): 927 to 1,490 s each on 16 vCPUs (AMD EPYC, Intel Xeon).", "r²SCAN relaxation of the stack in our DFT code, 10 runs (372 atoms): 522 to 784 s each on 16 vCPUs (AMD EPYC, Intel Xeon)."]}